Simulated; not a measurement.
{"formula": "RbAgAuBr6", "space_group": "P1", "property": "Bader charges", "method": {"name": "r²SCAN+rVV10, with Bader's analysis of the density", "program": "our DFT code", "known_error": "In our tests on over 100 crystals, our DFT code's and VASP's mean charges of an element differed by 0.01 e in the median, and by about 0.3 e at most, in perchlorates, where our DFT code's match a calculation with all the electrons."}, "notes": ["Sites are numbered by element in the order of the structure's list, and are given only where an element's atoms differ by 0.05 e or more.", "A Bader charge is not an oxidation state: in a salt it's usually smaller, and in an alloy it also counts how the atoms share the space.", "Our own script averages the atoms' charges, and gives any maximum of the density on a bond between two like atoms of a non-metal or metalloid to those atoms.", "The values leave out spin–orbit coupling.", "The remaining notes are on the crystal's structure and ground state.", "r²SCAN+rVV10 can choose the wrong magnetic order, or give one to a crystal that really has none."], "caution": "The crystal's structure or ground state is in some doubt; see the notes after the results.", "values": {"mean_charges_e": {"Rb": 0.86, "Ag": 0.62, "Au": 0.55, "Br": -0.34}, "charges_of_unlike_sites_e": {"Br1": -0.47, "Br2": -0.27, "Br3": -0.26, "Br4": -0.47, "Br5": -0.26, "Br6": -0.3}, "mean_basin_volumes_Å3": {"Rb": 29.6, "Ag": 21.3, "Au": 21.5, "Br": 36.7}}, "structure": {"cell": {"a": 6.516, "b": 7.033, "c": 7.461, "alpha": 85.12, "beta": 102.17, "gamma": 116.44}, "sites": [["Rb", "1a", 0, 0, 0], ["Ag", "1a", 0.7783, 0.3787, 0.2506], ["Au", "1a", 0.4267, 0.4544, 0.5515], ["Br", "1a", 0.1573, 0.5938, 0.1414], ["Br", "1a", 0.408, 0.1488, 0.393], ["Br", "1a", 0.4561, 0.7416, 0.7303], ["Br", "1a", 0.5789, 0.1836, -0.058], ["Br", "1a", 0.821, 0.6751, 0.4878], ["Br", "1a", 1.0227, 0.2402, 0.5873]], "relaxed_in": "r²SCAN+rVV10", "starting_structure": "a calculated one from the Alexandria database"}, "ground_state": {"method": "r²SCAN+rVV10", "program": "our DFT code", "energy_above_hull_meV_per_atom": 82, "magnetic_order": "ferromagnetic", "kind_of_order_is_decided_in_this_method": false}, "notes_on_the_results": {"notes": ["The basins leave out 2% of the cell, where the density is under 0.001 electrons per bohr³.", "The remaining notes are on the crystal's structure and ground state.", "The crystal's relaxation moved far from the starting structure.", "The magnetic order is undecided, since the lowest states are too close to rank with confidence.", "The gap depends on the order: in r²SCAN+rVV10 and on the same k-points, another state, with opposed spins and no net moment, has a gap that is 0.09 eV wider.", "In r²SCAN+rVV10, a gap as narrow as this crystal's is often half the real one, or less."]}, "run_times": {"this_property": ["Our DFT code, r²SCAN+rVV10 single point with Bader charges (9 atoms, 144 k-points, spin-polarised): 33 s on 16 vCPUs (AMD EPYC)."]}}